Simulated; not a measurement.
{"formula": "CaNiRuGa2", "space_group": "I-4m2", "property": "plasma frequency and Fermi velocity", "method": {"name": "r²SCAN", "program": "The DFT code and BoltzTraP2 26.3.1", "known_error": "In our tests on 28 metals, its plasma frequencies missed the measured ones by 13% in the median and were mostly too high, most of all in the magnets Fe and FeSn, at 1.7 and 2.6 times the measured."}, "notes": ["BoltzTraP2 interpolated the bands from 525 irreducible k-points. The sums over the Fermi surface are at 300 K, without spin–orbit coupling. The plasma frequency is Drude's, unscreened. All electrons are taken to have one mean free path λ, which isn't calculated. Correlations that make electrons heavier are left out."], "structure": {"cell": {"a": 4.165, "c": 10.066}, "sites": [["Ca", "2a", 0, 0, 0], ["Ni", "2c", 0, 0.5, 0.25], ["Ru", "2d", 0, 0.5, 0.75], ["Ga", "4e", 0, 0, 0.3683]], "relaxed_in": "r²SCAN", "starting_structure": "a calculated one from the Alexandria database"}, "values": {"plasma_frequency_eV": 2.76, "rms_fermi_velocity_1e5_m_per_s": 4.55, "resistivity_times_mean_free_path_1e-16_ohm_m2": 30.7, "lowest_plasma_frequency_eV": 1.14, "highest_plasma_frequency_eV": 3.29, "resistivity_times_mean_free_path_along_best_axis_1e-16_ohm_m2": 22.3, "resistivity_times_mean_free_path_along_worst_axis_1e-16_ohm_m2": 128}, "ground_state": {"method": "r²SCAN", "program": "dft", "energy_above_hull_meV_per_atom": 21, "magnetic_order": "none"}, "notes_on_the_results": {"notes": ["The plasma frequency is 3.29 eV in the ab plane and 1.14 along c, with a root mean square of 2.76. On their own k-mesh, these sums have 0.25 states per eV and atom at the Fermi level.", "The resistivity times λ is 22.3 × 10⁻¹⁶ Ω m² in the ab plane and 128 along c, with a harmonic mean of 30.7."]}, "run_times": {"this_property": ["r²SCAN single point with band energies, 4 runs (5 atoms, 512 k-points): from 10 s (bands at 89 k-points) to 29 s (bands at 320 k-points) on 4 vCPUs (AMD EPYC), summing to 80 s.", "r²SCAN single point with band energies (5 atoms, 512 k-points, bands at 525 k-points): 11 s on 16 vCPUs (AMD EPYC).", "BoltzTraP2, band interpolation and Boltzmann transport, 3 runs (5 atoms, 4 bands): from 4 s (210 irreducible k-points) to 5 s (525 irreducible k-points) on 4 vCPUs, summing to 14 s.", "Together these used 9.2 vCPU-minutes."]}}